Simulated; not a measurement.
{"formula": "SrBr2·H2O", "space_group": "Pnma", "property": "Seebeck coefficient against doping and temperature", "of": {"carriers": "electrons"}, "method": {"name": "Boltzmann equation at a constant relaxation time, on r²SCAN's bands with spin–orbit coupling", "program": "The DFT code and BoltzTraP2 26.3.1", "known_error": "In our only tests with gaps over 1 eV in r²SCAN, on three oxides and TiCoSb, whose gaps reach 2.2 eV, it fell short of all 14 measured coefficients, typically by a third. Our checks add no k-points between the lines that a note describes, so a value can occasionally be off by several times what they show, above all where many bands cross near an edge, as in a supercell."}, "notes": ["Each mass is that of one parabolic band with as many electrons and the same conductivity or Seebeck coefficient.", "The values without an axis are for grains of all orientations side by side.", "While one sign of carrier conducts, the coefficient depends on how the relaxation time changes with energy, and not on its length. The second set of values has scattering in proportion to the density of states, which in doped crystals missed measurements by more, nearly always falling short, and sometimes had the wrong sign.", "Doping only moves the Fermi level in the static crystal's bands, which is crude at 10²¹ per cm³. Phonon drag and polarons are left out, and whether the crystal can be so doped or so heated isn't calculated.", "The remaining notes are on the crystal's structure and ground state.", "The gap in r²SCAN is typically 20 to 30% too narrow, by our tests."], "caution": "Some of these results are doubtful; see the notes after them.", "structure": {"cell": {"a": 11.464, "b": 4.31, "c": 9.227}, "sites": [["Sr", "4c", 0.19, 0.25, 0.1141], ["O", "4c", 0.1745, 0.25, 0.6127], ["H", "4c", 0.1188, 0.25, 0.6922], ["H", "4c", 0.126, 0.25, 0.5264], ["Br", "4c", 0.3847, 0.25, 0.848], ["Br", "4c", 0.3985, 0.25, 0.3848]], "relaxed_in": "r²SCAN", "starting_structure": "a calculated one from the Materials Project"}, "values": {"net_doping_per_cm3": [1e+18, 1e+19, 1e+20, 1e+21], "seebeck_coefficient_microvolt_per_K": {"300 K": [-349, -165, -46, null], "600 K": [-440, -247, -92, null], "900 K": [-498, -303, -136, null]}, "seebeck_coefficient_with_scattering_by_density_of_states_microvolt_per_K": {"300 K": [-304, -127, -26, null], "600 K": [-390, -200, -49, null], "900 K": [-439, -244, -72, null]}, "seebeck_coefficient_by_axis_microvolt_per_K": {"a": {"300 K": [-349, -164, -46, null], "600 K": [-439, -246, -91, null], "900 K": [-496, -301, -132, null]}, "b": {"300 K": [-349, -165, -47, null], "600 K": [-440, -247, -94, null], "900 K": [-500, -306, -142, null]}, "c": {"300 K": [-349, -165, -46, null], "600 K": [-439, -246, -91, null], "900 K": [-497, -302, -133, null]}}, "conductivity_over_relaxation_time_1e18_per_ohm_m_s": {"300 K": [0.085, 0.84, 7.8, null], "600 K": [0.082, 0.82, 7.6, null], "900 K": [0.079, 0.78, 7.3, null]}, "conductivity_over_relaxation_time_by_axis_1e18_per_ohm_m_s": {"a": {"300 K": [0.082, 0.81, 7.4, null], "600 K": [0.079, 0.79, 7.3, null], "900 K": [0.076, 0.75, 6.9, null]}, "b": {"300 K": [0.091, 0.9, 8.3, null], "600 K": [0.088, 0.87, 8.2, null], "900 K": [0.085, 0.84, 7.9, null]}, "c": {"300 K": [0.083, 0.82, 7.6, null], "600 K": [0.08, 0.79, 7.4, null], "900 K": [0.076, 0.76, 7.0, null]}}, "fermi_level_above_the_conduction_band_bottom_eV": {"300 K": [-0.04, 0.04, 0.23, null], "600 K": [-0.13, 0.0, 0.22, null], "900 K": [-0.25, -0.06, 0.19, null]}, "conductivity_mass_in_electron_masses": {"300 K": [0.33, 0.33, 0.36, null], "600 K": [0.34, 0.34, 0.37, null], "900 K": [0.36, 0.36, 0.39, null]}, "seebeck_mass_in_electron_masses": {"300 K": [0.32, 0.33, 0.34, null], "600 K": [0.33, 0.33, 0.35, null], "900 K": [0.34, 0.35, 0.38, null]}, "highest_power_factor_over_relaxation_time_1e10_W_per_m_K2_s": {"300 K": 2.5, "600 K": 8.7, "900 K": 17}, "doping_at_that_power_factor_per_cm3": {"300 K": 4e+20, "600 K": 5e+20, "900 K": 5e+20}, "seebeck_coefficient_at_that_power_factor_microvolt_per_K": {"300 K": -30, "600 K": -55, "900 K": -78}, "with_a_coefficient_of_at_least_100_microvolt_per_K": {"highest_power_factor_over_relaxation_time_1e10_W_per_m_K2_s": {"300 K": 2.4, "600 K": 6.6, "900 K": 15}, "doping_at_that_power_factor_per_cm3": {"300 K": 2e+19, "600 K": 5e+19, "900 K": 2e+20}, "seebeck_coefficient_at_that_power_factor_microvolt_per_K": {"300 K": -133, "600 K": -129, "900 K": -101}}, "gap_of_these_bands_eV": 4.92}, "ground_state": {"method": "r²SCAN", "program": "dft", "energy_above_hull_meV_per_atom": 0, "magnetic_order": "none"}, "notes_on_the_results": {"notes": ["The bands have a gap of 4.92 eV, against a gap of 5.03 eV without spin–orbit coupling.", "Within 0.3 eV of their bottom, the conduction bands have minima at Γ (one valley).", "The sums count the calculated bands' states within 1.2 eV of the band edges, with BoltzTraP2's limit on the Fermi function's argument (fd._FD_XMAX) set to 60. For the second set, our script finds the mean squared velocity at each energy in bins of 0.005 meV, on up to eight randomly shifted k-meshes.", "BoltzTraP2 interpolated the bands from 414 k-points that symmetry leaves distinct, and misses further points near the edges by about 2 meV. The crystal's lattice planes lie up to 11.5 Å apart, so each k-point near a band edge was put on a line of 16 across the zone, at right angles to those planes. As a check, the sums were repeated with lines of half as many, and with a Fourier series that is smoother from one line to the next, each time with other random shifts. That changes the given tables of Seebeck coefficients and conductivities by 1% or less, with a coefficient's size taken as at least 86 μV/K and at most 500.", "A null Seebeck coefficient at one doping is where the Fermi level would lie over 0.5 eV beyond the gap, which wasn't calculated.", "The highest power factor is sought among the dopings of 10¹⁷ to 10²¹ per cm³ that give the coefficient the carriers' own sign, and leave the Fermi level within 0.5 eV of the gap. At 300 and 600 K it is still rising at one of those limits. At 300, 600 and 900 K its coefficient is under 100 μV/K in size, so the carriers' own conduction of heat would leave a poor thermoelectric."]}, "run_times": {"this_property": ["r²SCAN+SOC single point with band energies, 3 runs (24 atoms, 24 k-points): from 24 s (bands at 27 k-points) to 43 s (bands at 54 k-points) on 16 vCPUs, summing to 94 s.", "r²SCAN+SOC single point with band energies, 2 runs (24 atoms, 24 k-points, bands at 168 k-points): 3.2 to 3.8 min each on 16 vCPUs (Intel Xeon).", "BoltzTraP2, band interpolation and Boltzmann transport, 3 runs (24 atoms, 21 bands): from 29 s to 34 s (both of those: 414 irreducible k-points) on 4 vCPUs (AMD EPYC), summing to 93 s.", "BoltzTraP2, band interpolation and search for valleys (24 atoms, 21 bands, 84 irreducible k-points): 3 s on 4 vCPUs (AMD EPYC).", "Together these used 2.4 vCPU-hours."]}}